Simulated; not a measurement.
{"material": "amorphous SiO₂/largely crystalline HfO₂ with an oxide layer of 75% Ta and 25% Cs", "family": "dipole layers between amorphous silica and largely crystalline hafnia", "design": {"dopant": "Ta", "codopant": "Cs", "share": 25}, "added_cations_1e14_per_cm2": {"Cs": 1.81, "Ta": 5.44}, "method": "Learned potentials made this structure. NEP89 quenched the two films, and PET-MAD relaxed them, and then, with every mass set to 25 u, melted the middle of the stack at 5000 K, held it at 3200 K for 4.5 ps, cooled it to 1400 K in 9 ps and then to 100 K, and relaxed it. r²SCAN at 500 eV (PAW, Γ point, dipole correction) then relaxed it for up to 12 steps, towards 0.12 eV/Å. Atoms tagged 0 stayed where the potentials put them, and those tagged 2 moved as one body. The undoped stacks' and crystalline oxides' values were calculated beforehand in the DFT code, with the same PAW files. A threshold shift is the vacuum step of a blank, which is the same stack with a layer of HfO₂, less this stack's.", "check_against_measurements": "This method missed its check: for six elements, differences between mean shifts were 0.32 V off, where 0.25 was allowed and predicting no change gives 0.44. That supports a large change's direction, and not its size. The other quantities are unchecked. No measured shift was compared for Cs.", "limits": "There is no silicon channel, gate metal or fixed charge, and the layer was put at the interface by hand. The potentials have no explicit long-range electrostatics. PET-MAD's energies favour large dipoles more than r²SCAN's do, so it probably exaggerates differences between layers. The slab's free faces can set its gap. The melt's height is fixed by an assumed volume for each oxide, which the added thickness mostly repeats.", "note": "This is one small glass. Its step scatters from glass to glass by 0.6 to 1.2 V, depending on the layer, so only the mean of many is a prediction. A state's shares are as the DFT code divides it among the atoms, and another division would give other shares.", "zero_of_the_shifts": "The blank only adds HfO₂ to HfO₂, which should shift nothing, yet its vacuum step lies 0.26 ± 0.05 V from that of the stack with no layer, for an unknown cause. So the zero of these shifts is unsure by about that much, and those from the blank were mostly more negative than the measured ones.", "threshold_shift_of_all_cells_V": {"mean": -0.837, "standard_error": 0.093, "cells": 128, "mean_from_the_stack_with_no_layer": -0.572}, "r2SCAN": {"vacuum_step_hafnia_less_silica_eV": -0.226, "slab_gap_eV": 3.842, "highest_filled_state_shares": {"Si": 0.0, "O": 0.96, "Hf": 0.04, "Ta": 0.0, "Cs": 0.0}, "lowest_empty_state_shares": {"Si": 0.01, "O": 0.34, "Hf": 0.03, "Ta": 0.61, "Cs": 0.0}, "threshold_shift_V": -1.178, "largest_force_left_eV_per_angstrom": 0.085, "dopants": {"Cs": {"effective_coordination_number": 5.93, "oxygen_bond_angstrom": 3.214, "share_of_its_oxygens_on_Si": 0.33, "share_of_its_oxygens_on_Hf": 0.5}, "Ta": {"effective_coordination_number": 4.99, "oxygen_bond_angstrom": 1.929, "share_of_its_oxygens_on_Si": 0.17, "share_of_its_oxygens_on_Hf": 0.5}}, "Si_O_Si_bridges": 46, "oxygens_on_one_Si": 4, "O_O_bonds": 0}, "structure_from_the_learned_potentials": {"cell_angstrom": [10.5, 10.5, 30.0], "elements": "Si O Si O O Si Si O Si O O O O Si O Si O O O O Si O Si O O Si Si Si O O O O Si O O Si O O O Si O O O Si O Si O O O O O O O Si Si O O O O O O O Si Si Si O Si O O Si O O O Hf O O O Hf Hf O Hf O O O O O O O O O O Hf O O O Hf O O O Hf O O O O O Hf O O O Hf O Hf O Hf Hf O Hf O O O O O Hf Hf O Hf Hf O O O Hf O Hf Hf O O Hf O O O Hf O Hf Hf O O O Ta O Cs O O O O Ta O O Ta O O O Ta O O O Ta Cs Ta", "tags": "000011000110111111111010000111101010110101001101010011001110000000001100122111212212122122211111112122112221221221221211122211112212211221222111111111111111111111111111", "positions_angstrom": [[4.75, 7.036, 8.624], [2.42, 5.132, 5.879], [0.911, 1.338, 6.144], [9.968, 1.146, 5.374], [8.148, 0.98, 12.053], [7.388, 5.734, 9.268], [4.015, 5.354, 6.256], [6.361, 6.863, 8.834], [9.177, 10.267, 5.808], [0.174, 10.299, 11.984], [5.38, 0.8, 11.902], [8.077, 5.046, 7.977], [1.907, 4.484, 12.5], [4.097, 0.364, 11.0], [6.542, 4.714, 10.214], [1.366, 0.845, 12.387], [2.987, 4.863, 10.208], [10.214, 8.268, 9.687], [4.513, 0.657, 9.438], [2.204, 8.482, 9.637], [1.628, 4.707, 9.345], [4.184, 5.686, 7.865], [3.178, 8.015, 10.84], [8.884, 2.545, 8.089], [4.571, 6.675, 5.468], [6.017, 2.934, 6.231], [1.333, 4.062, 6.472], [6.755, 1.575, 11.474], [2.728, 6.912, 11.949], [8.436, 9.112, 11.16], [3.835, 9.322, 11.488], [9.097, 10.41, 7.448], [0.566, 3.784, 11.894], [2.568, 8.235, 5.487], [2.67, 1.036, 11.408], [8.727, 3.839, 7.116], [9.053, 4.787, 14.832], [6.893, 1.429, 9.845], [7.56, 3.459, 6.027], [9.237, 7.724, 10.84], [10.188, 4.301, 6.479], [6.522, 3.044, 12.112], [1.618, 2.688, 5.638], [0.97, 7.788, 8.84], [1.1, 6.184, 8.961], [9.227, 0.034, 11.262], [4.386, 8.223, 7.564], [0.613, 2.26, 12.382], [6.209, 0.022, 7.483], [9.643, 0.745, 9.869], [0.701, 8.116, 7.305], [10.209, 9.089, 5.287], [0.576, 3.897, 10.267], [3.089, 5.295, 11.776], [6.171, 10.5, 5.853], [0.667, 1.459, 7.743], [8.443, 6.474, 10.215], [4.621, 4.935, 12.192], [4.371, 7.22, 10.139], [5.818, 1.536, 5.392], [7.659, 10.104, 5.277], [1.819, 3.884, 7.994], [4.148, 8.184, 5.942], [5.887, 1.155, 8.593], [1.2, 8.951, 6.001], [4.926, 4.071, 5.839], [9.696, 1.158, 8.333], [5.078, 9.391, 5.352], [9.725, 4.482, 12.382], [6.162, 4.579, 11.777], [1.77, 10.483, 6.013], [5.759, 2.565, 7.802], [9.117, 3.041, 19.932], [4.335, 2.548, 24.298], [0.335, 9.552, 22.71], [6.769, 4.342, 21.082], [3.922, 9.988, 17.561], [7.826, 7.702, 19.302], [7.001, 7.798, 23.196], [1.528, 7.793, 21.139], [4.338, 6.047, 24.297], [3.192, 0.799, 24.72], [7.802, 2.523, 15.168], [5.634, 7.797, 24.668], [0.914, 9.139, 16.401], [0.337, 6.05, 22.71], [5.586, 9.551, 22.712], [0.557, 6.664, 15.615], [0.382, 4.298, 24.665], [8.111, 2.548, 22.907], [8.114, 6.049, 22.905], [2.655, 4.579, 19.318], [8.936, 5.824, 19.973], [1.978, 1.166, 16.748], [4.258, 4.161, 20.503], [5.456, 5.977, 20.614], [7.58, 9.676, 18.865], [1.648, 0.81, 21.069], [8.442, 4.299, 24.718], [0.281, 6.311, 20.547], [5.583, 2.55, 22.711], [3.194, 7.8, 24.719], [9.879, 0.609, 19.965], [1.261, 5.997, 18.876], [0.332, 2.548, 22.707], [9.587, 2.548, 24.294], [3.191, 4.299, 24.723], [1.988, 9.458, 19.147], [5.633, 4.298, 24.667], [9.59, 9.548, 24.298], [6.98, 1.112, 20.943], [9.586, 6.048, 24.295], [0.385, 0.8, 24.667], [5.912, 9.801, 17.518], [1.75, 4.299, 23.194], [2.864, 9.55, 22.908], [2.679, 0.802, 18.634], [5.586, 6.048, 22.71], [9.185, 1.654, 17.355], [6.749, 1.088, 17.46], [1.751, 2.644, 19.114], [8.444, 0.801, 24.722], [4.337, 9.549, 24.297], [7.0, 0.799, 23.196], [6.634, 9.715, 15.717], [0.55, 9.544, 20.606], [8.045, 0.754, 15.863], [4.295, 1.369, 19.547], [2.861, 2.55, 22.909], [2.864, 6.048, 22.908], [5.508, 2.502, 20.606], [5.634, 0.8, 24.669], [1.75, 0.798, 23.193], [3.432, 8.04, 18.425], [6.757, 7.548, 21.016], [8.112, 9.549, 22.914], [1.752, 7.799, 23.194], [3.712, 6.506, 19.749], [8.443, 7.796, 24.722], [0.384, 7.8, 24.666], [6.999, 4.299, 23.194], [1.234, 4.372, 21.002], [8.052, 1.184, 19.15], [0.404, 2.403, 20.584], [9.652, 8.171, 20.161], [6.678, 2.912, 19.002], [8.596, 4.319, 17.477], [2.09, 5.521, 16.188], [3.067, 5.264, 14.743], [4.865, 2.989, 15.486], [8.626, 7.376, 14.537], [3.03, 7.154, 16.795], [0.707, 4.068, 16.29], [5.476, 8.081, 18.474], [0.886, 0.33, 15.515], [8.836, 7.635, 17.438], [10.279, 1.804, 15.088], [8.818, 5.884, 13.354], [9.478, 9.894, 15.244], [7.051, 5.586, 12.723], [3.174, 4.476, 17.445], [9.483, 3.364, 16.039], [6.63, 5.86, 18.931], [1.86, 0.321, 13.86], [9.836, 7.126, 12.206], [9.814, 8.008, 15.935], [4.87, 7.71, 14.29], [7.893, 4.398, 19.188]]}, "structure_after_r2SCAN": {"cell_angstrom": [10.5, 10.5, 30.0], "elements": "Si O Si O O Si Si O Si O O O O Si O Si O O O O Si O Si O O Si Si Si O O O O Si O O Si O O O Si O O O Si O Si O O O O O O O Si Si O O O O O O O Si Si Si O Si O O Si O O O Hf O O O Hf Hf O Hf O O O O O O O O O O Hf O O O Hf O O O Hf O O O O O Hf O O O Hf O Hf O Hf Hf O Hf O O O O O Hf Hf O Hf Hf O O O Hf O Hf Hf O O Hf O O O Hf O Hf Hf O O O Ta O Cs O O O O Ta O O Ta O O O Ta O O O Ta Cs Ta", "tags": "000011000110111111111010000111101010110101001101010011001110000000001100122111212212122122211111112122112221221221221211122211112212211221222111111111111111111111111111", "positions_angstrom": [[4.75, 7.036, 8.624], [2.42, 5.132, 5.879], [0.911, 1.338, 6.144], [9.968, 1.146, 5.374], [8.147, 1.012, 12.05], [7.412, 5.757, 9.269], [4.015, 5.354, 6.256], [6.361, 6.863, 8.834], [9.177, 10.267, 5.808], [0.172, 10.341, 12.006], [5.373, 0.844, 11.897], [8.077, 5.046, 7.977], [2.054, 4.426, 12.516], [4.081, 0.397, 11.01], [6.593, 4.738, 10.229], [1.34, 0.907, 12.436], [3.021, 4.872, 10.188], [10.226, 8.299, 9.677], [4.504, 0.681, 9.442], [2.213, 8.482, 9.621], [1.641, 4.718, 9.355], [4.184, 5.686, 7.865], [3.181, 8.035, 10.838], [8.884, 2.545, 8.089], [4.571, 6.675, 5.468], [6.017, 2.934, 6.231], [1.333, 4.062, 6.472], [6.756, 1.606, 11.47], [2.733, 6.91, 11.924], [8.43, 9.155, 11.127], [3.831, 9.348, 11.479], [9.097, 10.41, 7.448], [0.626, 3.858, 11.972], [2.568, 8.235, 5.487], [2.66, 1.061, 11.462], [8.727, 3.839, 7.116], [8.91, 4.984, 14.96], [6.895, 1.437, 9.84], [7.56, 3.459, 6.027], [9.246, 7.77, 10.836], [10.188, 4.301, 6.479], [6.553, 3.077, 12.113], [1.618, 2.688, 5.638], [0.97, 7.788, 8.84], [1.116, 6.187, 8.937], [9.231, 0.067, 11.27], [4.386, 8.223, 7.564], [0.574, 2.31, 12.375], [6.209, 0.022, 7.483], [9.654, 0.763, 9.87], [0.701, 8.116, 7.305], [10.209, 9.089, 5.287], [0.58, 3.996, 10.338], [3.155, 5.31, 11.755], [6.171, 10.5, 5.853], [0.667, 1.459, 7.743], [8.478, 6.516, 10.184], [4.692, 5.0, 12.181], [4.38, 7.25, 10.134], [5.818, 1.536, 5.392], [7.659, 10.104, 5.277], [1.819, 3.884, 7.994], [4.148, 8.184, 5.942], [5.887, 1.155, 8.593], [1.2, 8.951, 6.001], [4.926, 4.071, 5.839], [9.696, 1.158, 8.333], [5.078, 9.391, 5.352], [9.883, 4.63, 12.587], [6.237, 4.626, 11.8], [1.77, 10.483, 6.013], [5.759, 2.565, 7.802], [9.026, 3.291, 20.067], [4.252, 2.834, 24.419], [0.252, 9.838, 22.83], [6.702, 4.625, 21.194], [3.822, 10.255, 17.732], [7.764, 7.951, 19.417], [6.918, 8.084, 23.316], [1.448, 8.072, 21.259], [4.255, 6.333, 24.418], [3.109, 1.085, 24.84], [7.711, 2.713, 15.267], [5.551, 8.083, 24.788], [0.816, 9.33, 16.478], [0.254, 6.336, 22.83], [5.503, 9.837, 22.832], [0.463, 6.859, 15.679], [0.299, 4.584, 24.785], [8.028, 2.834, 23.027], [8.031, 6.335, 23.025], [2.573, 4.84, 19.443], [8.882, 6.08, 20.058], [1.874, 1.356, 16.874], [4.19, 4.436, 20.606], [5.377, 6.252, 20.729], [7.476, 9.913, 18.992], [1.565, 1.082, 21.17], [8.359, 4.584, 24.838], [0.211, 6.584, 20.673], [5.5, 2.836, 22.832], [3.111, 8.085, 24.84], [9.804, 0.88, 20.067], [1.192, 6.268, 18.994], [0.249, 2.833, 22.827], [9.504, 2.833, 24.415], [3.108, 4.585, 24.843], [1.872, 9.711, 19.261], [5.55, 4.583, 24.788], [9.507, 9.833, 24.418], [6.897, 1.379, 21.061], [9.503, 6.333, 24.415], [0.302, 1.085, 24.787], [5.8, 10.041, 17.65], [1.667, 4.585, 23.314], [2.781, 9.835, 23.028], [2.569, 1.06, 18.8], [5.503, 6.334, 22.831], [9.112, 1.859, 17.448], [6.661, 1.321, 17.595], [1.652, 2.916, 19.232], [8.361, 1.086, 24.842], [4.254, 9.835, 24.417], [6.917, 1.084, 23.317], [6.497, 9.953, 15.834], [0.454, 9.811, 20.731], [7.931, 0.963, 15.992], [4.192, 1.642, 19.699], [2.778, 2.835, 23.029], [2.781, 6.333, 23.028], [5.423, 2.777, 20.728], [5.551, 1.086, 24.789], [1.667, 1.084, 23.313], [3.31, 8.288, 18.535], [6.685, 7.819, 21.116], [8.029, 9.835, 23.034], [1.669, 8.084, 23.314], [3.628, 6.767, 19.86], [8.36, 8.082, 24.842], [0.301, 8.086, 24.786], [6.916, 4.584, 23.314], [1.165, 4.649, 21.12], [7.955, 1.423, 19.287], [0.317, 2.68, 20.708], [9.572, 8.426, 20.277], [6.586, 3.162, 19.123], [8.516, 4.518, 17.601], [2.014, 5.743, 16.302], [2.976, 5.454, 14.855], [4.686, 3.096, 15.603], [8.596, 7.595, 14.524], [2.934, 7.381, 16.899], [0.606, 4.303, 16.405], [5.351, 8.304, 18.543], [0.796, 0.548, 15.613], [8.74, 7.884, 17.499], [10.24, 2.05, 15.172], [8.852, 6.033, 13.445], [9.391, 10.136, 15.348], [7.127, 5.644, 12.719], [3.083, 4.696, 17.562], [9.401, 3.56, 16.166], [6.556, 6.12, 19.046], [1.783, 0.477, 13.95], [9.859, 7.223, 12.204], [9.734, 8.223, 16.003], [4.978, 7.749, 14.456], [7.813, 4.649, 19.318]]}, "run_times": ["melt and quench of 2 cells with the learned potential PET-MAD, 64 runs (168 atoms): 2,110 to 6,771 s each on 4 vCPUs (AMD EPYC, Intel Xeon).", "r²SCAN relaxation, 128 runs (168 atoms): 144 to 1,174 s each on 16 vCPUs (AMD EPYC, Intel Xeon).", "HSE06 single point, 4 runs (168 atoms): 467 to 1,101 s each on 16 vCPUs (AMD EPYC)."]}